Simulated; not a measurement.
{"material": "amorphous In₂O₃ on InP", "family": "amorphous insulators on silicon, germanium and other cubic channels", "design": {"channel": "InP", "host": "In", "guest": null, "share": 0.1, "nitrogen": 0}, "what": "one periodic stack of amorphous In₂O₃ and InP(001), with two interfaces", "formula": "In112O108P40", "method": "A stack is periodic, with two abrupt interfaces on InP(001), and has no native oxide, interlayer, hydrogen or fixed charge. Both of the channel's faces end in In. The insulator has just enough extra anions to take the electrons of the faces' cut bonds. The insulator was melted and quenched between the faces by the learned potential PET-MAD, with every mass set to 25 u, under restraints that keep the channel whole, its back bonds free of anions, the anions apart and the film unpolarised. Then r²SCAN relaxed it for up to about eight steps at one k-point, with the channel's inner planes held, and lined up the two sides by the potentials at their atoms. The insulator's edges are medians over 6 cells of the glass alone, which PET-MAD quenched and r²SCAN relaxed. They are from PBE0 with 1/ε∞ of exact exchange, in one snapshot of PET-MAD's zero-point and 300 K vibrations. The channel's edges are HSE06's at r²SCAN's lattice, with the valence edge raised as spin–orbit coupling raises r²SCAN's. The code is our DFT code, but for the channel's lattice and spin–orbit shift and the glass's ε∞, which are VASP's.", "check_against_measurements": {"summary": "This method failed its check, against internal photoemission from one group on 12 channels and photoemission from seven groups on silicon. Between channels, a change in the insulator's conduction edge over the channel's valence edge was 0.68 eV off (root mean square), where 0.5 was allowed and predicting no change gives 0.70. A change of insulator was 0.69 eV off for electrons, against 0.64, and 0.87 for holes, against 0.92. Without silica, both were about twice as far off as predicting no change. Against internal photoemission, the conduction edges of insulators other than silica lay 0.5 eV too low on silicon, on average, and 0.5 eV too high on germanium. Barriers for holes were 0.7 eV too high on average, and Al₂O₃'s and HfO₂'s on silicon 0.9 to 2.3 eV too high. Nine of the alloy channels weren't compared, SiGe among them. The channel's gap, which the barrier for electrons subtracts, is unchecked, as are the density, the permittivity and the bonds.", "properties": {}}, "caveats": ["The potential feels no long-range field, and it sets where the ions near the interface end up, and so the interface's dipole. Melting eight pairs again in r²SCAN moved their mean barriers by up to 0.7 eV, and the standard errors leave that out.", "A stack has a gap if r²SCAN gives it over 0.3 eV at its one k-point. The others are averaged in, and the mean is unsound if they are the majority.", "By our own rule, a cell is partly crystallised if its cations' strongest Bragg peak is over half a perfect crystal's. Glassy ones have 0.15 to 0.4 of it, and some lie between.", "The hybrid's gaps of these glasses can miss those of real films by about 2 eV either way. Silica's is 9.9 eV against a measured 8.9 (Afanas'ev and Stesmans, 2000)."], "this_stack": {"electron_barrier_ev": null, "hole_barrier_ev": null, "r2scan_gap_at_one_k_point_ev": 0.233}, "mean_of_all_stacks": {"electron_barrier_ev": null, "hole_barrier_ev": null, "percent_with_a_gap": 40.0}, "partly_crystallised": false, "strongest_bragg_peak_of_the_cations": 0.24, "mean_atom_of_the_channel_faces": {"bonds_to_insulator_anions": 2.688, "bonds_to_insulator_cations": 0.188, "bonds_along_the_face": 0.0, "share_with_under_four_bonds": 0.0}, "largest_force_left_ev_angstrom": 0.013, "quench_ps": 13.8, "structure_from_learned_potential": {"lattice_angstrom": [[11.81, 0.0, 0.0], [0.0, 11.81, 0.0], [0.0, 0.0, 34.147]], "sites_fractional": [["In", 0.0605, 0.966, 0.4504], ["In", 0.2431, 0.241, 0.439], ["In", 0.0352, 0.5477, 0.4384], ["In", 0.2765, 0.7598, 0.4314], ["In", 0.5171, 0.0106, 0.4344], ["In", 0.7311, 0.2413, 0.4118], ["In", 0.5071, 0.5038, 0.4391], ["In", 0.7764, 0.7721, 0.4385], ["P", 0.13, 0.3869, 0.3961], ["P", 0.3772, 0.1291, 0.3906], ["P", 0.1379, 0.8741, 0.3887], ["P", 0.3868, 0.6206, 0.39], ["P", 0.6114, 0.3903, 0.3837], ["P", 0.8859, 0.11, 0.3912], ["P", 0.6363, 0.8777, 0.3916], ["P", 0.8825, 0.6329, 0.3931], ["In", 0.0015, 0.2517, 0.3502], ["In", 0.2552, 0.0063, 0.3466], ["In", 0.0031, 0.7546, 0.3471], ["In", 0.2532, 0.5012, 0.3478], ["In", 0.4952, 0.2491, 0.3452], ["In", 0.7537, 0.001, 0.3462], ["In", 0.5063, 0.7535, 0.3478], ["In", 0.7559, 0.507, 0.3469], ["P", 0.125, 0.125, 0.3026], ["P", 0.375, 0.375, 0.3026], ["P", 0.125, 0.625, 0.3026], ["P", 0.375, 0.875, 0.3026], ["P", 0.625, 0.125, 0.3026], ["P", 0.875, 0.375, 0.3026], ["P", 0.625, 0.625, 0.3026], ["P", 0.875, 0.875, 0.3026], ["In", 0.0, 0.0, 0.2594], ["In", 0.25, 0.25, 0.2594], ["In", 0.0, 0.5, 0.2594], ["In", 0.25, 0.75, 0.2594], ["In", 0.5, 0.0, 0.2594], ["In", 0.75, 0.25, 0.2594], ["In", 0.5, 0.5, 0.2594], ["In", 0.75, 0.75, 0.2594], ["P", 0.125, 0.375, 0.2162], ["P", 0.375, 0.125, 0.2162], ["P", 0.125, 0.875, 0.2162], ["P", 0.375, 0.625, 0.2162], ["P", 0.625, 0.375, 0.2162], ["P", 0.875, 0.125, 0.2162], ["P", 0.625, 0.875, 0.2162], ["P", 0.875, 0.625, 0.2162], ["In", 0.0, 0.25, 0.1729], ["In", 0.25, 0.0, 0.1729], ["In", 0.0, 0.75, 0.1729], ["In", 0.25, 0.5, 0.1729], ["In", 0.5, 0.25, 0.1729], ["In", 0.75, 0.0, 0.1729], ["In", 0.5, 0.75, 0.1729], ["In", 0.75, 0.5, 0.1729], ["P", 0.125, 0.125, 0.1297], ["P", 0.375, 0.375, 0.1297], ["P", 0.125, 0.625, 0.1297], ["P", 0.375, 0.875, 0.1297], ["P", 0.625, 0.125, 0.1297], ["P", 0.875, 0.375, 0.1297], ["P", 0.625, 0.625, 0.1297], ["P", 0.875, 0.875, 0.1297], ["In", 0.0022, 0.0, 0.0837], ["In", 0.2453, 0.2527, 0.0841], ["In", 0.0012, 0.4996, 0.0857], ["In", 0.2497, 0.751, 0.0865], ["In", 0.5054, 0.9988, 0.084], ["In", 0.7434, 0.2513, 0.0837], ["In", 0.5095, 0.4905, 0.0857], ["In", 0.7478, 0.7507, 0.0848], ["P", 0.1229, 0.3837, 0.0378], ["P", 0.3829, 0.1337, 0.0425], ["P", 0.1357, 0.8766, 0.0402], ["P", 0.3752, 0.6181, 0.0485], ["P", 0.6365, 0.385, 0.0379], ["P", 0.8627, 0.1126, 0.041], ["P", 0.6257, 0.8674, 0.0364], ["P", 0.8785, 0.6276, 0.0427], ["In", 0.9596, 0.2746, 0.0049], ["In", 0.2954, 0.9828, 0.9993], ["In", 0.0143, 0.7377, 0.9974], ["In", 0.2643, 0.5148, 0.9937], ["In", 0.489, 0.2745, 0.993], ["In", 0.7721, 0.9575, 0.9871], ["In", 0.4897, 0.7306, 0.9977], ["In", 0.778, 0.5367, 0.9826], ["O", 0.5804, 0.8649, 0.7593], ["O", 0.8633, 0.6593, 0.6189], ["In", 0.8692, 0.6159, 0.5578], ["In", 0.6706, 0.4166, 0.6556], ["O", 0.3411, 0.2003, 0.7925], ["In", 0.7743, 0.4536, 0.485], ["O", 0.9544, 0.2745, 0.5266], ["In", 0.2995, 0.3734, 0.7739], ["O", 0.5943, 0.3586, 0.9486], ["O", 0.9671, 0.0522, 0.5029], ["O", 0.0591, 0.1684, 0.7874], ["O", 0.7259, 0.5608, 0.5343], ["In", 0.1532, 0.723, 0.5213], ["In", 0.0414, 0.5818, 0.9159], ["O", 0.4536, 0.239, 0.5541], ["O", 0.9467, 0.8954, 0.9696], ["O", 0.5663, 0.6797, 0.6474], ["O", 0.4097, 0.9323, 0.6294], ["In", 0.668, 0.1869, 0.7113], ["In", 0.1233, 0.6029, 0.779], ["O", 0.4058, 0.0726, 0.8735], ["In", 0.2033, 0.0617, 0.78], ["In", 0.6822, 0.7151, 0.7579], ["In", 0.9273, 0.89, 0.5235], ["O", 0.8532, 0.2982, 0.7938], ["O", 0.4499, 0.374, 0.4783], ["O", 0.1747, 0.5521, 0.542], ["In", 0.5721, 0.0366, 0.9187], ["O", 0.1166, 0.4227, 0.9246], ["O", 0.3209, 0.1413, 0.4828], ["O", 0.9415, 0.4615, 0.5739], ["In", 0.0044, 0.1223, 0.5598], ["O", 0.1742, 0.4219, 0.8162], ["In", 0.5494, 0.2326, 0.4992], ["O", 0.5989, 0.0141, 0.5873], ["In", 0.8876, 0.2212, 0.657], ["O", 0.0599, 0.7476, 0.8971], ["In", 0.0751, 0.0054, 0.6797], ["O", 0.9886, 0.7412, 0.5508], ["In", 0.8647, 0.4492, 0.7348], ["In", 0.4439, 0.285, 0.6894], ["O", 0.3736, 0.3946, 0.9685], ["O", 0.2891, 0.5974, 0.6642], ["In", 0.8941, 0.8106, 0.9109], ["O", 0.7929, 0.7043, 0.8728], ["O", 0.7698, 0.0913, 0.6664], ["O", 0.437, 0.6085, 0.4892], ["O", 0.2383, 0.5237, 0.7426], ["O", 0.5567, 0.3123, 0.7397], ["O", 0.9095, 0.6463, 0.9516], ["In", 0.2773, 0.7345, 0.9305], ["O", 0.6199, 0.1767, 0.8841], ["In", 0.7717, 0.0077, 0.6112], ["O", 0.829, 0.2703, 0.8846], ["In", 0.3361, 0.4833, 0.5138], ["O", 0.3482, 0.2977, 0.8842], ["O", 0.7942, 0.7661, 0.7126], ["O", 0.7392, 0.0553, 0.7426], ["O", 0.3799, 0.2396, 0.6293], ["O", 0.628, 0.622, 0.9609], ["O", 0.4788, 0.7597, 0.8231], ["O", 0.0521, 0.9518, 0.5754], ["In", 0.0065, 0.3544, 0.8188], ["O", 0.7341, 0.5568, 0.7839], ["O", 0.8542, 0.3754, 0.9635], ["O", 0.5477, 0.8814, 0.8928], ["O", 0.3185, 0.0337, 0.5586], ["In", 0.4486, 0.0953, 0.5985], ["In", 0.2281, 0.9249, 0.5979], ["In", 0.4181, 0.9072, 0.8518], ["In", 0.7229, 0.2564, 0.9318], ["O", 0.5263, 0.597, 0.885], ["O", 0.968, 0.5023, 0.7816], ["O", 0.463, 0.0972, 0.7078], ["O", 0.9963, 0.1932, 0.9525], ["In", 0.5489, 0.8311, 0.6149], ["In", 0.3176, 0.1556, 0.9186], ["O", 0.6632, 0.5714, 0.4585], ["O", 0.0864, 0.6409, 0.6317], ["O", 0.7054, 0.3117, 0.5174], ["In", 0.9445, 0.205, 0.4697], ["O", 0.9259, 0.9303, 0.6476], ["O", 0.8405, 0.3743, 0.6341], ["O", 0.5237, 0.6222, 0.7441], ["O", 0.848, 0.3349, 0.4466], ["In", 0.4119, 0.7861, 0.7673], ["In", 0.4736, 0.3753, 0.5998], ["O", 0.3555, 0.7961, 0.7081], ["O", 0.2314, 0.0581, 0.6424], ["O", 0.644, 0.4033, 0.5954], ["O", 0.9267, 0.8465, 0.4643], ["In", 0.6391, 0.7281, 0.9048], ["O", 0.0949, 0.1438, 0.4463], ["In", 0.9762, 0.8409, 0.7696], ["In", 0.3922, 0.6166, 0.8422], ["In", 0.4992, 0.5003, 0.9357], ["In", 0.2239, 0.4158, 0.8757], ["In", 0.7397, 0.6902, 0.6615], ["O", 0.0503, 0.1788, 0.6667], ["O", 0.3695, 0.4915, 0.5747], ["In", 0.5935, 0.663, 0.5119], ["O", 0.0797, 0.7318, 0.7355], ["O", 0.7037, 0.0941, 0.9559], ["O", 0.1656, 0.6499, 0.464], ["In", 0.1839, 0.4503, 0.6913], ["O", 0.8602, 0.1653, 0.594], ["O", 0.8066, 0.8192, 0.7903], ["O", 0.6166, 0.1597, 0.4484], ["In", 0.1912, 0.7272, 0.6902], ["O", 0.4175, 0.4716, 0.8058], ["In", 0.0016, 0.7963, 0.6157], ["In", 0.9745, 0.3239, 0.9109], ["O", 0.0117, 0.7108, 0.8134], ["O", 0.0051, 0.4679, 0.6953], ["In", 0.1938, 0.2317, 0.6336], ["In", 0.4758, 0.2235, 0.8473], ["O", 0.1762, 0.8842, 0.493], ["O", 0.7028, 0.8671, 0.644], ["O", 0.37, 0.8475, 0.9708], ["O", 0.7913, 0.9268, 0.5572], ["In", 0.4641, 0.0872, 0.7678], ["O", 0.2068, 0.0055, 0.7227], ["O", 0.2581, 0.7048, 0.8042], ["In", 0.9757, 0.4984, 0.6356], ["In", 0.7005, 0.9597, 0.7943], ["O", 0.4553, 0.1288, 0.9549], ["In", 0.868, 0.604, 0.8288], ["O", 0.9503, 0.5165, 0.4922], ["In", 0.2814, 0.2131, 0.5356], ["In", 0.4546, 0.6101, 0.6876], ["O", 0.3894, 0.6242, 0.9584], ["O", 0.6896, 0.8015, 0.4902], ["O", 0.1566, 0.4096, 0.6322], ["O", 0.9754, 0.9733, 0.8908], ["O", 0.2405, 0.7591, 0.5744], ["In", 0.3368, 0.9695, 0.5006], ["O", 0.2619, 0.5878, 0.8835], ["O", 0.9622, 0.487, 0.866], ["O", 0.746, 0.5279, 0.6943], ["In", 0.8025, 0.9365, 0.6967], ["O", 0.9565, 0.9848, 0.7302], ["O", 0.5501, 0.7848, 0.5562], ["O", 0.2128, 0.3512, 0.5012], ["In", 0.5797, 0.4529, 0.7802], ["O", 0.6032, 0.2524, 0.6605], ["O", 0.1474, 0.8556, 0.6517], ["O", 0.2099, 0.0527, 0.9496], ["O", 0.2838, 0.3138, 0.713], ["O", 0.8351, 0.0734, 0.8169], ["In", 0.0612, 0.4166, 0.5297], ["O", 0.7385, 0.8529, 0.9368], ["O", 0.0904, 0.9428, 0.8111], ["O", 0.1524, 0.6458, 0.9664], ["In", 0.6307, 0.9264, 0.5306], ["In", 0.1453, 0.7952, 0.8451], ["O", 0.5853, 0.0879, 0.8102], ["O", 0.4857, 0.4482, 0.6616], ["In", 0.0376, 0.0286, 0.9437], ["In", 0.8984, 0.1475, 0.7596], ["O", 0.6004, 0.3304, 0.8243], ["O", 0.0625, 0.2383, 0.8644], ["O", 0.3565, 0.9576, 0.7913], ["In", 0.3452, 0.9737, 0.6859], ["O", 0.2791, 0.8396, 0.8817], ["In", 0.2364, 0.5861, 0.6018], ["O", 0.5184, 0.0281, 0.5], ["O", 0.8349, 0.2724, 0.7157], ["In", 0.9981, 0.0798, 0.8436], ["In", 0.7353, 0.2216, 0.8353], ["O", 0.1467, 0.2215, 0.5738], ["In", 0.7948, 0.3296, 0.571], ["O", 0.394, 0.878, 0.4533]]}, "structure_after_r2scan": {"lattice_angstrom": [[11.81, 0.0, 0.0], [0.0, 11.81, 0.0], [0.0, 0.0, 34.147]], "sites_fractional": [["In", 0.052, 0.9597, 0.4516], ["In", 0.2381, 0.2309, 0.4357], ["In", 0.0303, 0.5478, 0.4401], ["In", 0.2711, 0.7614, 0.4324], ["In", 0.513, 0.0107, 0.4342], ["In", 0.7237, 0.2433, 0.4124], ["In", 0.501, 0.5118, 0.44], ["In", 0.7628, 0.754, 0.4363], ["P", 0.1268, 0.3851, 0.3976], ["P", 0.3757, 0.1255, 0.3896], ["P", 0.1334, 0.8745, 0.3894], ["P", 0.3812, 0.6229, 0.3907], ["P", 0.6061, 0.3943, 0.385], ["P", 0.8807, 0.1136, 0.3924], ["P", 0.6316, 0.8746, 0.3926], ["P", 0.8818, 0.626, 0.392], ["In", 0.9999, 0.2521, 0.3499], ["In", 0.2525, 0.0027, 0.346], ["In", 0.0019, 0.7529, 0.3471], ["In", 0.2507, 0.4992, 0.3479], ["In", 0.4949, 0.2495, 0.345], ["In", 0.7514, 0.9978, 0.3466], ["In", 0.5033, 0.7519, 0.3472], ["In", 0.7541, 0.5034, 0.3463], ["P", 0.125, 0.125, 0.3026], ["P", 0.375, 0.375, 0.3026], ["P", 0.125, 0.625, 0.3026], ["P", 0.375, 0.875, 0.3026], ["P", 0.625, 0.125, 0.3026], ["P", 0.875, 0.375, 0.3026], ["P", 0.625, 0.625, 0.3026], ["P", 0.875, 0.875, 0.3026], ["In", 0.0, 0.0, 0.2594], ["In", 0.25, 0.25, 0.2594], ["In", 0.0, 0.5, 0.2594], ["In", 0.25, 0.75, 0.2594], ["In", 0.5, 0.0, 0.2594], ["In", 0.75, 0.25, 0.2594], ["In", 0.5, 0.5, 0.2594], ["In", 0.75, 0.75, 0.2594], ["P", 0.125, 0.375, 0.2162], ["P", 0.375, 0.125, 0.2162], ["P", 0.125, 0.875, 0.2162], ["P", 0.375, 0.625, 0.2162], ["P", 0.625, 0.375, 0.2162], ["P", 0.875, 0.125, 0.2162], ["P", 0.625, 0.875, 0.2162], ["P", 0.875, 0.625, 0.2162], ["In", 0.0, 0.25, 0.1729], ["In", 0.25, 0.0, 0.1729], ["In", 0.0, 0.75, 0.1729], ["In", 0.25, 0.5, 0.1729], ["In", 0.5, 0.25, 0.1729], ["In", 0.75, 0.0, 0.1729], ["In", 0.5, 0.75, 0.1729], ["In", 0.75, 0.5, 0.1729], ["P", 0.125, 0.125, 0.1297], ["P", 0.375, 0.375, 0.1297], ["P", 0.125, 0.625, 0.1297], ["P", 0.375, 0.875, 0.1297], ["P", 0.625, 0.125, 0.1297], ["P", 0.875, 0.375, 0.1297], ["P", 0.625, 0.625, 0.1297], ["P", 0.875, 0.875, 0.1297], ["In", 0.0033, 0.9989, 0.0848], ["In", 0.2456, 0.2517, 0.0844], ["In", 0.0009, 0.4991, 0.0862], ["In", 0.2489, 0.7511, 0.0867], ["In", 0.5044, 0.9986, 0.0845], ["In", 0.7425, 0.2526, 0.0839], ["In", 0.5098, 0.4899, 0.0855], ["In", 0.7469, 0.7505, 0.0857], ["P", 0.1185, 0.3799, 0.0379], ["P", 0.3792, 0.1293, 0.0421], ["P", 0.1301, 0.8726, 0.0398], ["P", 0.3693, 0.6128, 0.0488], ["P", 0.6316, 0.3808, 0.036], ["P", 0.8614, 0.1089, 0.0426], ["P", 0.6189, 0.8615, 0.0374], ["P", 0.8726, 0.6229, 0.0434], ["In", 0.955, 0.2702, 0.0061], ["In", 0.2903, 0.9752, 0.0003], ["In", 0.0053, 0.7318, 0.9984], ["In", 0.2561, 0.5087, 0.9947], ["In", 0.4811, 0.2644, 0.9918], ["In", 0.7673, 0.9561, 0.9924], ["In", 0.4825, 0.7221, 0.9981], ["In", 0.7661, 0.5298, 0.985], ["O", 0.5663, 0.8635, 0.76], ["O", 0.8496, 0.6594, 0.6168], ["In", 0.8682, 0.612, 0.5547], ["In", 0.654, 0.4182, 0.6562], ["O", 0.3158, 0.1951, 0.7895], ["In", 0.7644, 0.4534, 0.485], ["O", 0.946, 0.2662, 0.5252], ["In", 0.2814, 0.3686, 0.7739], ["O", 0.5791, 0.3481, 0.9455], ["O", 0.9446, 0.0379, 0.5015], ["O", 0.0416, 0.1624, 0.7888], ["O", 0.7175, 0.5583, 0.5354], ["In", 0.1382, 0.7294, 0.5219], ["In", 0.0277, 0.5786, 0.9164], ["O", 0.4399, 0.2429, 0.5547], ["O", 0.9329, 0.8883, 0.9707], ["O", 0.5526, 0.6811, 0.6472], ["O", 0.3954, 0.934, 0.63], ["In", 0.6533, 0.1849, 0.7127], ["In", 0.1052, 0.5981, 0.7796], ["O", 0.3705, 0.0682, 0.8675], ["In", 0.1865, 0.0572, 0.7806], ["In", 0.6645, 0.7111, 0.7574], ["In", 0.8749, 0.8754, 0.5141], ["O", 0.8362, 0.2899, 0.7968], ["O", 0.4429, 0.3844, 0.4797], ["O", 0.1547, 0.5577, 0.5435], ["In", 0.5822, 0.0128, 0.9242], ["O", 0.1016, 0.4196, 0.9245], ["O", 0.3239, 0.15, 0.4831], ["O", 0.928, 0.4554, 0.5743], ["In", 0.9871, 0.1121, 0.558], ["O", 0.1574, 0.4169, 0.8168], ["In", 0.5328, 0.2362, 0.4984], ["O", 0.585, 0.0178, 0.5898], ["In", 0.8738, 0.2243, 0.6578], ["O", 0.0402, 0.7441, 0.8968], ["In", 0.0601, 0.0059, 0.6797], ["O", 0.9694, 0.7527, 0.5483], ["In", 0.8515, 0.4505, 0.7332], ["In", 0.4288, 0.2841, 0.6899], ["O", 0.3652, 0.3873, 0.9698], ["O", 0.2719, 0.5976, 0.6644], ["In", 0.876, 0.8079, 0.9132], ["O", 0.7753, 0.7047, 0.8739], ["O", 0.7575, 0.0927, 0.6682], ["O", 0.4336, 0.6157, 0.4913], ["O", 0.2191, 0.5181, 0.7431], ["O", 0.5415, 0.3076, 0.7418], ["O", 0.8942, 0.643, 0.9517], ["In", 0.2684, 0.7283, 0.9318], ["O", 0.6127, 0.1537, 0.8864], ["In", 0.7585, 0.0122, 0.6129], ["O", 0.8181, 0.2604, 0.8865], ["In", 0.3237, 0.4928, 0.5136], ["O", 0.3384, 0.29, 0.8871], ["O", 0.7766, 0.7636, 0.7124], ["O", 0.7247, 0.0533, 0.7439], ["O", 0.3646, 0.2433, 0.6297], ["O", 0.6164, 0.617, 0.9605], ["O", 0.461, 0.7542, 0.8228], ["O", 0.0479, 0.9573, 0.5809], ["In", 0.988, 0.3533, 0.8205], ["O", 0.7128, 0.5539, 0.7856], ["O", 0.8453, 0.368, 0.9643], ["O", 0.5314, 0.8742, 0.8921], ["O", 0.3087, 0.036, 0.5585], ["In", 0.4345, 0.1003, 0.5988], ["In", 0.2189, 0.929, 0.5989], ["In", 0.4022, 0.902, 0.8517], ["In", 0.7135, 0.2488, 0.9341], ["O", 0.5106, 0.5901, 0.8846], ["O", 0.9492, 0.4977, 0.7813], ["O", 0.4496, 0.0963, 0.7087], ["O", 0.994, 0.1877, 0.954], ["In", 0.5348, 0.8345, 0.6161], ["In", 0.3097, 0.1394, 0.9191], ["O", 0.6609, 0.5851, 0.459], ["O", 0.0698, 0.6457, 0.6312], ["O", 0.6914, 0.314, 0.518], ["In", 0.9357, 0.1973, 0.4683], ["O", 0.911, 0.9294, 0.6488], ["O", 0.8239, 0.377, 0.6354], ["O", 0.5034, 0.6294, 0.7433], ["O", 0.8399, 0.3346, 0.4482], ["In", 0.398, 0.7827, 0.7668], ["In", 0.4559, 0.3791, 0.5996], ["O", 0.3389, 0.7957, 0.7079], ["O", 0.2199, 0.0618, 0.6438], ["O", 0.6271, 0.4017, 0.5963], ["O", 0.9214, 0.8303, 0.4587], ["In", 0.6216, 0.7219, 0.9052], ["O", 0.0957, 0.1368, 0.4529], ["In", 0.9608, 0.8381, 0.7708], ["In", 0.3744, 0.6112, 0.8422], ["In", 0.4857, 0.4919, 0.9353], ["In", 0.2108, 0.4041, 0.8764], ["In", 0.728, 0.6914, 0.6598], ["O", 0.0357, 0.1798, 0.6678], ["O", 0.3554, 0.4988, 0.5751], ["In", 0.5907, 0.6669, 0.5138], ["O", 0.063, 0.7284, 0.7362], ["O", 0.6978, 0.0937, 0.9619], ["O", 0.1621, 0.6487, 0.4659], ["In", 0.17, 0.4502, 0.6905], ["O", 0.8479, 0.1681, 0.5948], ["O", 0.7903, 0.8136, 0.7904], ["O", 0.6075, 0.1622, 0.449], ["In", 0.173, 0.728, 0.6902], ["O", 0.4026, 0.4662, 0.8051], ["In", 0.9895, 0.8037, 0.6131], ["In", 0.9626, 0.3168, 0.9129], ["O", 0.9936, 0.7062, 0.8137], ["O", 0.9907, 0.4704, 0.6945], ["In", 0.1768, 0.2318, 0.6329], ["In", 0.4685, 0.2109, 0.8524], ["O", 0.173, 0.8851, 0.4929], ["O", 0.6888, 0.8692, 0.6448], ["O", 0.364, 0.8393, 0.9714], ["O", 0.7804, 0.9403, 0.5583], ["In", 0.4452, 0.0856, 0.769], ["O", 0.1899, 0.0036, 0.723], ["O", 0.2391, 0.6979, 0.8051], ["In", 0.9598, 0.5022, 0.635], ["In", 0.6847, 0.9554, 0.7951], ["O", 0.4506, 0.1112, 0.9535], ["In", 0.8495, 0.6034, 0.8299], ["O", 0.9399, 0.5197, 0.4946], ["In", 0.2675, 0.2154, 0.5353], ["In", 0.4381, 0.6136, 0.687], ["O", 0.3782, 0.6157, 0.9583], ["O", 0.7039, 0.8057, 0.4947], ["O", 0.1391, 0.4094, 0.6316], ["O", 0.9591, 0.9718, 0.8929], ["O", 0.2261, 0.7626, 0.5754], ["In", 0.33, 0.9749, 0.5], ["O", 0.2475, 0.5771, 0.8838], ["O", 0.9429, 0.4851, 0.8659], ["O", 0.7307, 0.5307, 0.6946], ["In", 0.7891, 0.9348, 0.6977], ["O", 0.9415, 0.9816, 0.7313], ["O", 0.5443, 0.7876, 0.5573], ["O", 0.2045, 0.3587, 0.5046], ["In", 0.5672, 0.441, 0.7845], ["O", 0.5891, 0.2533, 0.6624], ["O", 0.1348, 0.858, 0.6525], ["O", 0.2005, 0.0392, 0.9503], ["O", 0.2686, 0.3135, 0.7119], ["O", 0.8205, 0.0637, 0.8185], ["In", 0.0505, 0.4108, 0.531], ["O", 0.7162, 0.8629, 0.9372], ["O", 0.0755, 0.9375, 0.8126], ["O", 0.1408, 0.6419, 0.9664], ["In", 0.6182, 0.9333, 0.5331], ["In", 0.1289, 0.7887, 0.8461], ["O", 0.5687, 0.0842, 0.8109], ["O", 0.4705, 0.4494, 0.6628], ["In", 0.0274, 0.0211, 0.9459], ["In", 0.8821, 0.1439, 0.7614], ["O", 0.5875, 0.3225, 0.8292], ["O", 0.0498, 0.2361, 0.8652], ["O", 0.3404, 0.9513, 0.7902], ["In", 0.3296, 0.9744, 0.6867], ["O", 0.2662, 0.8285, 0.882], ["In", 0.2203, 0.591, 0.6015], ["O", 0.511, 0.0299, 0.5009], ["O", 0.8201, 0.2734, 0.7173], ["In", 0.9846, 0.0757, 0.8452], ["In", 0.723, 0.2108, 0.8382], ["O", 0.1311, 0.216, 0.5733], ["In", 0.7787, 0.3303, 0.5717], ["O", 0.3893, 0.881, 0.4536]]}, "definitions": "The barrier for holes is the channel's valence edge less the insulator's, and that for electrons is the insulator's conduction edge less the channel's. By our own rule, the glass's valence edge passes over one filled level for every 20 anions, which in oxides usually puts it 0.2 to 0.7 eV under the highest, and with nitrogen can put it further. Its conduction edge passes over up to as many empty levels that are spread over fewer than ten atoms.", "notes_on_the_results": {"why_null": "Most of this design's stacks have no gap, so charge can cross their interfaces and pin the line-up. The mean barriers are left null, as are those of each stack with no gap."}, "run_times": ["r²SCAN and HSE06 on the channel's crystal in our DFT code (8 atoms): 28 s on 16 vCPUs (AMD EPYC).", "melt, quench and vibrations of the glass with PET-MAD, 6 runs (115 atoms): 1,498 to 3,510 s each on 4 vCPUs (AMD EPYC, Intel Xeon).", "r²SCAN relaxation of the glass in our DFT code, 6 runs (115 atoms): 99 to 531 s each on 16 vCPUs (AMD EPYC, Intel Xeon).", "levels of the glass in our DFT code, once with HSE06 and twice with dielectric-dependent PBE0, 6 runs (115 atoms): 359 to 813 s each on 16 vCPUs (AMD EPYC, Intel Xeon).", "melt and quench of the insulator on the channel with PET-MAD, 10 runs (260 atoms): 1,040 to 4,468 s each on 16 vCPUs (AMD EPYC, Intel Xeon).", "r²SCAN relaxation of the stack in our DFT code, 10 runs (260 atoms): 276 to 1,397 s each on 16 vCPUs (AMD EPYC, Intel Xeon)."]}